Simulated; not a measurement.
{"formula": "Ti3Mn3SiAs2", "space_group": "P-62m", "property": "magnetic moments under pressure", "method": {"name": "r²SCAN, from cells of slightly less and more volume with the shape and atoms relaxed, at 0 K", "program": "dft", "known_error": "In our tests of r²SCAN on three strongly magnetic metals, the net moment's fall with pressure was within 12% of the measured one in two of them, but three times too small in YFe₂, and in 29 crystals whose d ln m/d ln V was 1 or more, another meta-GGA found no magnetic order in half, and typically differed by a factor of two in the rest."}, "notes": ["r²SCAN can give V, Cr or Mn moments that are too large, or that the real metal lacks, and may then make it far too soft. In one test, on ten metals in which a third or more of the atoms were of those elements and had at least 1 μB, three bulk moduli were 24 to 43% below the measured ones, and the rest within 18%.", "The remaining notes are on the crystal's structure and ground state.", "r²SCAN can give a metal moments that are too large, or that the real one lacks, and can choose the wrong order.", "r²SCAN's large moments on Mn made several metals' volumes over 5% too large in our tests."], "structure": {"cell": {"a": 6.48, "c": 3.635}, "sites": [["Ti", "3f", 0.4128, 0, 0], ["Mn", "3g", 0.7556, 0, 0.5], ["Si", "1a", 0, 0, 0], ["As", "2d", "1/3", "2/3", 0.5]], "relaxed_in": "r²SCAN", "starting_structure": "a guess, made by putting other elements into another crystal's structure, and relaxing or resizing it with learned potentials"}, "values": {"log_moment_slope_with_log_volume": 1.4, "hydrostatic_bulk_modulus_GPa": 124}, "ground_state": {"method": "r²SCAN", "program": "dft", "energy_above_hull_meV_per_atom": 0, "magnetic_order": "ferrimagnetic"}, "notes_on_the_results": {"notes": ["With 2% less and more volume (steps of 0.02 in ln V), and the shape and atoms relaxed, in the same magnetic order, the pressure changes by +2.58 and −2.36 GPa, which is a bulk modulus of 124 GPa. Each 1% of volume changes a by 0.32% and c by 0.35%.", "The integral of the spin density's size, which is 1.41 μB per atom, changes by −2.80% when squeezed and by +2.78% when stretched, so d ln m/d ln V is 1.40. The net moment changes by −0.051 and +0.037 μB per formula unit."]}, "run_times": {"this_property": ["r²SCAN relaxation in a fixed cell, 7 runs (9 atoms, 896 k-points, spin-polarised): from 18 s (2 steps) to 77 s (3 steps) on 16 vCPUs, summing to 3.8 min."]}}